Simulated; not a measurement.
{"material": "amorphous SiO₂/largely crystalline HfO₂ with an oxide layer of 75% Ca and 25% Mg", "family": "dipole layers between amorphous silica and largely crystalline hafnia", "design": {"dopant": "Ca", "codopant": "Mg", "share": 25}, "added_cations_1e14_per_cm2": {"Ca": 5.44, "Mg": 1.81}, "method": "Learned potentials made this structure. NEP89 quenched the two films, and PET-MAD relaxed them, and then, with every mass set to 25 u, melted the middle of the stack at 5000 K, held it at 3200 K for 4.5 ps, cooled it to 1400 K in 9 ps and then to 100 K, and relaxed it. r²SCAN at 500 eV (PAW, Γ point, dipole correction) then relaxed it for up to 12 steps, towards 0.12 eV/Å. Atoms tagged 0 stayed where the potentials put them, and those tagged 2 moved as one body. The undoped stacks' and crystalline oxides' values were calculated beforehand in the DFT code, with the same PAW files. A threshold shift is the vacuum step of a blank, which is the same stack with a layer of HfO₂, less this stack's.", "check_against_measurements": "This method missed its check: for six elements, differences between mean shifts were 0.32 V off, where 0.25 was allowed and predicting no change gives 0.44. That supports a large change's direction, and not its size. The other quantities are unchecked. No measured shift was compared for Ca.", "limits": "There is no silicon channel, gate metal or fixed charge, and the layer was put at the interface by hand. The potentials have no explicit long-range electrostatics. PET-MAD's energies favour large dipoles more than r²SCAN's do, so it probably exaggerates differences between layers. The slab's free faces can set its gap. The melt's height is fixed by an assumed volume for each oxide, which the added thickness mostly repeats.", "note": "This is one small glass. Its step scatters from glass to glass by 0.6 to 1.2 V, depending on the layer, so only the mean of many is a prediction. A state's shares are as the DFT code divides it among the atoms, and another division would give other shares.", "zero_of_the_shifts": "The blank only adds HfO₂ to HfO₂, which should shift nothing, yet its vacuum step lies 0.26 ± 0.05 V from that of the stack with no layer, for an unknown cause. So the zero of these shifts is unsure by about that much, and those from the blank were mostly more negative than the measured ones.", "threshold_shift_of_all_cells_V": {"mean": -0.756, "standard_error": 0.079, "cells": 127, "mean_from_the_stack_with_no_layer": -0.495}, "r2SCAN": {"vacuum_step_hafnia_less_silica_eV": -0.939, "slab_gap_eV": 4.384, "highest_filled_state_shares": {"Si": 0.01, "O": 0.94, "Hf": 0.04, "Ca": 0.01, "Mg": 0.01}, "lowest_empty_state_shares": {"Si": 0.0, "O": 0.42, "Hf": 0.58, "Ca": 0.0, "Mg": 0.0}, "threshold_shift_V": -0.845, "largest_force_left_eV_per_angstrom": 0.11, "dopants": {"Ca": {"effective_coordination_number": 4.91, "oxygen_bond_angstrom": 2.353, "share_of_its_oxygens_on_Si": 0.62, "share_of_its_oxygens_on_Hf": 0.58}, "Mg": {"effective_coordination_number": 3.96, "oxygen_bond_angstrom": 1.949, "share_of_its_oxygens_on_Si": 0.62, "share_of_its_oxygens_on_Hf": 0.5}}, "Si_O_Si_bridges": 39, "oxygens_on_one_Si": 18, "O_O_bonds": 0}, "structure_from_the_learned_potentials": {"cell_angstrom": [10.5, 10.5, 29.0], "elements": "Si Si Si O O Si O Si O O O O O Si O Si O Si O O O Si O O Si O O O O O Si Si Si O Si Si O Si O O O O Si O Si O O O O O Si Si O O O Si Si O O O Si O O Si O O O O O O O O O O Hf O Hf Hf Hf O O Hf O O O O O O Hf Hf O Hf Hf O O Hf Hf O O Hf Hf Hf O O O Hf O Hf O Hf Hf O O O O O Hf O O Hf O O O O O O O O O O Hf O O O O O Hf O O Hf O O O Hf Ca O Ca Ca O Ca O Ca O Ca Mg O O O O Mg", "tags": "0111111110000101010111011111001000110011111001111100000000010000100101112111222211211221122121221212212121112212111211221111212112112221212222211111111111111111", "positions_angstrom": [[6.223, 4.49, 6.778], [6.092, 4.449, 9.907], [8.338, 2.54, 10.945], [5.709, 2.291, 13.828], [7.288, 8.087, 13.886], [1.148, 5.748, 11.21], [0.727, 4.969, 9.846], [0.006, 5.789, 14.018], [0.034, 5.682, 12.389], [4.187, 0.811, 6.127], [7.568, 8.087, 6.229], [6.368, 3.982, 8.306], [7.666, 4.291, 6.03], [3.903, 8.806, 12.022], [9.73, 7.758, 7.71], [3.664, 3.97, 11.88], [4.166, 2.169, 8.322], [9.453, 2.836, 13.959], [9.373, 4.705, 7.964], [8.908, 2.649, 12.444], [4.706, 9.878, 12.872], [2.343, 10.2, 15.494], [4.89, 8.663, 6.582], [9.525, 2.983, 9.981], [8.555, 8.212, 14.908], [6.456, 6.048, 10.413], [6.89, 9.03, 10.778], [3.128, 2.497, 12.182], [3.679, 10.112, 8.421], [10.27, 10.38, 7.438], [7.253, 10.291, 9.675], [9.988, 9.17, 8.452], [6.169, 7.696, 7.038], [6.127, 0.39, 8.603], [6.104, 7.657, 10.192], [5.469, 3.788, 14.404], [9.416, 6.224, 5.681], [9.2, 7.764, 6.176], [7.085, 3.522, 10.776], [2.49, 5.059, 11.719], [3.491, 7.533, 12.952], [0.091, 9.691, 11.543], [1.203, 8.896, 10.699], [8.571, 9.499, 9.129], [10.389, 3.931, 8.977], [4.676, 7.89, 10.858], [7.851, 0.962, 10.709], [4.615, 4.179, 10.523], [1.319, 7.298, 10.882], [0.118, 1.727, 14.198], [9.216, 4.729, 6.334], [3.746, 9.859, 6.801], [6.428, 7.874, 8.662], [5.076, 3.48, 6.172], [2.205, 9.547, 6.26], [0.645, 10.102, 6.105], [0.906, 2.618, 6.435], [0.977, 9.071, 9.072], [0.717, 1.18, 5.633], [4.54, 4.51, 13.182], [3.995, 2.358, 6.701], [5.842, 6.102, 6.74], [2.51, 2.918, 6.309], [4.596, 0.791, 9.084], [4.731, 0.895, 10.624], [0.59, 2.769, 8.055], [10.373, 3.712, 5.758], [2.621, 9.509, 11.257], [10.183, 8.895, 5.41], [9.534, 6.948, 14.539], [8.019, 8.083, 16.432], [4.76, 3.711, 15.906], [9.7, 4.493, 21.768], [8.225, 8.041, 19.032], [7.461, 9.616, 17.888], [4.562, 6.797, 15.238], [0.951, 0.358, 22.061], [6.2, 8.266, 23.158], [2.696, 3.02, 23.16], [6.2, 9.74, 21.769], [4.143, 3.145, 19.064], [9.824, 1.538, 19.226], [6.2, 1.768, 21.576], [0.951, 0.342, 19.869], [5.872, 8.844, 19.178], [4.448, 1.723, 23.533], [0.95, 1.728, 23.534], [4.423, 0.634, 19.991], [6.037, 2.01, 19.405], [9.7, 3.022, 23.161], [2.701, 9.743, 21.775], [1.218, 9.628, 18.161], [6.197, 3.019, 23.16], [9.572, 5.413, 17.677], [0.95, 6.976, 23.534], [9.703, 8.271, 23.162], [4.378, 9.787, 18.177], [2.7, 1.77, 21.575], [7.719, 0.289, 16.323], [4.45, 0.356, 22.06], [4.448, 5.605, 22.054], [9.532, 0.853, 15.942], [6.203, 7.017, 21.571], [4.506, 5.99, 19.848], [7.946, 1.724, 23.532], [2.815, 7.468, 14.818], [6.066, 6.152, 17.628], [2.677, 1.884, 19.516], [7.951, 6.974, 23.527], [0.949, 5.61, 22.058], [6.423, 6.94, 19.479], [0.946, 4.17, 23.587], [6.694, 4.829, 14.584], [0.94, 5.71, 19.96], [0.709, 7.739, 18.423], [4.448, 4.165, 23.582], [9.651, 6.588, 19.206], [2.952, 8.669, 19.118], [9.706, 1.773, 21.577], [2.701, 8.269, 23.16], [7.93, 5.684, 19.996], [6.527, 3.548, 18.268], [1.448, 6.011, 14.72], [2.855, 8.962, 16.518], [7.948, 4.166, 23.583], [7.87, 0.928, 19.7], [9.702, 9.743, 21.774], [0.952, 0.069, 16.288], [0.974, 2.858, 19.228], [6.199, 4.49, 21.768], [2.575, 6.721, 19.353], [5.607, 9.191, 16.687], [4.451, 6.972, 23.527], [2.699, 7.02, 21.574], [9.71, 7.022, 21.574], [9.684, 10.316, 18.033], [7.949, 5.605, 22.056], [2.878, 5.494, 17.764], [2.697, 4.493, 21.772], [7.95, 0.355, 22.061], [4.452, 9.413, 23.585], [7.948, 9.415, 23.586], [0.952, 9.419, 23.59], [4.757, 4.595, 17.703], [5.706, 6.518, 13.288], [2.777, 0.628, 17.984], [1.649, 0.724, 12.799], [8.542, 9.692, 12.444], [5.808, 0.803, 17.894], [8.009, 4.194, 16.571], [9.658, 2.385, 17.407], [0.874, 4.244, 17.445], [1.938, 9.287, 14.206], [5.626, 0.774, 15.505], [6.125, 7.428, 16.119], [8.369, 2.392, 15.049], [9.322, 9.616, 14.578], [9.93, 4.323, 14.468], [3.332, 0.842, 15.062], [4.711, 1.29, 12.462]]}, "structure_after_r2SCAN": {"cell_angstrom": [10.5, 10.5, 29.0], "elements": "Si Si Si O O Si O Si O O O O O Si O Si O Si O O O Si O O Si O O O O O Si Si Si O Si Si O Si O O O O Si O Si O O O O O Si Si O O O Si Si O O O Si O O Si O O O O O O O O O O Hf O Hf Hf Hf O O Hf O O O O O O Hf Hf O Hf Hf O O Hf Hf O O Hf Hf Hf O O O Hf O Hf O Hf Hf O O O O O Hf O O Hf O O O O O O O O O O Hf O O O O O Hf O O Hf O O O Hf Ca O Ca Ca O Ca O Ca O Ca Mg O O O O Mg", "tags": "0111111110000101010111011111001000110011111001111100000000010000100101112111222211211221122121221212212121112212111211221111212112112221212222211111111111111111", "positions_angstrom": [[6.223, 4.49, 6.778], [6.056, 4.42, 9.91], [8.32, 2.516, 10.937], [5.464, 1.989, 14.021], [7.26, 7.654, 13.443], [1.091, 5.648, 11.2], [0.791, 4.97, 9.76], [-0.131, 5.369, 13.92], [-0.091, 5.36, 12.277], [4.187, 0.811, 6.127], [7.568, 8.087, 6.229], [6.368, 3.982, 8.306], [7.666, 4.291, 6.03], [3.86, 8.733, 11.992], [9.73, 7.758, 7.71], [3.563, 3.816, 11.843], [4.166, 2.169, 8.322], [9.306, 2.439, 13.994], [9.373, 4.705, 7.964], [8.778, 2.468, 12.467], [4.566, 9.82, 12.936], [1.904, 9.698, 15.466], [4.89, 8.663, 6.582], [9.536, 3.029, 10.033], [8.285, 7.687, 14.703], [6.347, 6.032, 10.411], [6.867, 9.036, 10.764], [3.0, 2.342, 12.093], [3.679, 10.112, 8.421], [10.27, 10.38, 7.438], [7.245, 10.281, 9.66], [9.988, 9.17, 8.452], [6.169, 7.696, 7.038], [6.127, 0.39, 8.603], [6.079, 7.666, 10.188], [5.178, 3.499, 14.546], [9.416, 6.224, 5.681], [9.2, 7.764, 6.176], [7.088, 3.539, 10.782], [2.454, 4.977, 11.705], [3.528, 7.394, 12.83], [0.031, 9.643, 11.514], [1.145, 8.83, 10.705], [8.571, 9.499, 9.129], [10.389, 3.931, 8.977], [4.625, 7.977, 10.736], [7.838, 0.969, 10.634], [4.592, 4.086, 10.543], [1.182, 7.23, 10.968], [-0.163, 1.2, 14.184], [9.216, 4.729, 6.334], [3.746, 9.859, 6.801], [6.428, 7.874, 8.662], [5.076, 3.48, 6.172], [2.205, 9.547, 6.26], [0.645, 10.102, 6.105], [0.906, 2.618, 6.435], [0.977, 9.071, 9.072], [0.717, 1.18, 5.633], [4.434, 4.203, 13.19], [3.995, 2.358, 6.701], [5.842, 6.102, 6.74], [2.51, 2.918, 6.309], [4.596, 0.791, 9.084], [4.746, 0.843, 10.624], [0.59, 2.769, 8.055], [10.373, 3.712, 5.758], [2.559, 9.435, 11.272], [10.183, 8.895, 5.41], [9.358, 6.473, 14.476], [7.61, 7.475, 16.168], [4.357, 3.363, 15.966], [9.173, 3.621, 21.753], [7.72, 7.284, 18.879], [6.992, 8.912, 17.726], [4.313, 6.34, 15.05], [0.424, -0.514, 22.046], [5.673, 7.394, 23.143], [2.169, 2.148, 23.145], [5.673, 8.868, 21.754], [3.624, 2.323, 19.111], [9.313, 0.713, 19.246], [5.672, 0.896, 21.56], [0.444, -0.528, 19.854], [5.417, 8.146, 19.123], [3.921, 0.851, 23.518], [0.423, 0.856, 23.518], [3.915, -0.21, 19.97], [5.514, 1.171, 19.392], [9.172, 2.15, 23.145], [2.174, 8.871, 21.76], [0.735, 8.875, 18.108], [5.67, 2.146, 23.145], [9.078, 4.706, 17.698], [0.423, 6.104, 23.519], [9.176, 7.399, 23.147], [3.932, 9.012, 18.068], [2.173, 0.898, 21.56], [7.27, -0.239, 16.256], [3.922, -0.516, 22.045], [3.92, 4.733, 22.038], [9.11, 0.304, 15.912], [5.676, 6.144, 21.556], [4.007, 5.181, 19.823], [7.418, 0.851, 23.516], [2.644, 7.106, 14.606], [5.604, 5.407, 17.699], [2.185, 1.044, 19.527], [7.424, 6.101, 23.512], [0.422, 4.738, 22.042], [5.94, 6.259, 19.486], [0.419, 3.298, 23.572], [6.395, 4.546, 14.834], [0.409, 4.883, 19.929], [0.222, 7.001, 18.494], [3.921, 3.292, 23.566], [9.136, 5.86, 19.224], [2.512, 7.851, 18.968], [9.179, 0.9, 21.562], [2.173, 7.397, 23.145], [7.418, 4.946, 19.988], [6.013, 2.784, 18.391], [1.335, 5.656, 14.504], [2.492, 8.383, 16.359], [7.421, 3.294, 23.568], [7.348, 0.099, 19.662], [9.175, 8.871, 21.758], [0.496, -0.582, 16.265], [0.468, 2.003, 19.342], [5.672, 3.618, 21.753], [2.044, 5.952, 19.356], [5.251, 8.402, 16.625], [3.924, 6.099, 23.512], [2.171, 6.148, 21.558], [9.183, 6.15, 21.559], [9.215, 9.588, 17.953], [7.421, 4.733, 22.041], [2.349, 4.703, 17.823], [2.169, 3.62, 21.757], [7.422, -0.517, 22.045], [3.925, 8.541, 23.57], [7.421, 8.543, 23.571], [0.425, 8.546, 23.575], [4.255, 3.886, 17.888], [5.587, 6.177, 13.162], [2.282, -0.164, 17.974], [1.603, 0.531, 12.892], [8.521, 9.484, 12.415], [5.274, 0.078, 17.795], [7.49, 3.476, 16.761], [9.158, 1.696, 17.512], [0.36, 3.486, 17.661], [1.654, 8.915, 14.062], [5.17, 0.096, 15.321], [5.843, 6.518, 16.13], [8.183, 2.014, 15.057], [9.012, 9.145, 14.574], [9.929, 3.88, 14.416], [2.864, 0.416, 15.162], [4.646, 1.218, 12.435]]}, "run_times": ["melt and quench of 2 cells with the learned potential PET-MAD, 64 runs (160 atoms): 1,933 to 5,438 s each on 4 vCPUs (AMD EPYC, Intel Xeon).", "r²SCAN relaxation, 127 runs (160 atoms): 93 to 488 s each on 16 vCPUs (AMD EPYC, Intel Xeon).", "HSE06 single point, 4 runs (160 atoms): 426 to 916 s each on 16 vCPUs (AMD EPYC, Intel Xeon)."]}